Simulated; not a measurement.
{"formula": "Na3Tm2ScSe6", "space_group": "C2/m", "property": "band gap", "method": {"name": "HSE06, without phonons or spin–orbit coupling", "program": "our DFT code", "known_error": "In our tests on six semiconductors with 4f electrons in the core, HSE06's gap was narrower than the measured one, mostly an edge of absorption, by 0.35 eV on average and by up to 0.6."}, "notes": ["HSE06's band edges were sought on its k-mesh, at points where the ground state's bands lie at or near their edges, and where its own levels pointed to a narrower gap. So a place that symmetry doesn't fix is usually taken from those bands, and is only rough.", "Real 4f levels can lie within the gap, and absorb light below it.", "Coordinates of k are in the reciprocal axes of the conventional cell.", "The remaining notes are on the crystal's structure and ground state.", "Tm is calculated as trivalent, with its 4f electrons held in the core, so their moment and levels are left out. Its PAW file is pslibrary's, regenerated with an added f projector that was set by agreement with VASP.", "Tm's empty 4f level may really lie below the conduction band, and narrow the gap."], "structure": {"cell": {"a": 6.968, "b": 12.071, "c": 7.282, "beta": 108.61}, "sites": [["Na", "2a", 0, 0, 0], ["Na", "4g", 0, 0.3322, 0], ["Tm", "4h", 0, 0.1665, 0.5], ["Sc", "2d", 0, 0.5, 0.5], ["Se", "4i", 0.25, 0, 0.7247], ["Se", "8j", 0.2376, 0.3374, 0.7251]], "relaxed_in": "r²SCAN", "starting_structure": "a calculated one from the Alexandria database"}, "values": {"band_gap_eV": 2.53, "gap_type": "indirect", "valence_top_at": "Γ", "conduction_bottom_at": "zone-boundary point k = (0, 1, 0)", "least_direct_gap_eV": 3.11, "least_direct_gap_at": "near k = (0, 0.76, 0)"}, "ground_state": {"method": "r²SCAN", "program": "our DFT code", "energy_above_hull_meV_per_atom": 3, "band_gap_eV": 2.02, "magnetic_order_without_4f_moments": "none"}, "run_times": {"this_property": ["Our DFT code, HSE06 single point with band energies (12 atoms, 36 k-points, bands at 5 k-points): 1.8 min on 16 vCPUs (Intel Xeon)."]}}